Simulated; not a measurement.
{"formula": "Co2ZnGe2", "space_group": "Pmma", "property": "electric field gradients and quadrupole couplings", "method": {"name": "r²SCAN", "program": "dft", "known_error": "In our tests on 74 crystals, none a known magnet or with a U, 83 quadrupole couplings lay typically 10% from the measured ones, but small ones can be far off, and in four salts with nearly degenerate d orbitals Fe's Mössbauer splittings were mostly 1.6 to 3 times too large."}, "notes": ["The gradients are for atoms at rest. Vzz is the tensor's principal value of largest size. A coupling is the size of eQVzz/h, for the isotope's tabulated quadrupole moment Q (Stone, IAEA, INDC(NDS)-0833, 2021). A site's number counts its element's sites in the structure's order.", "The gradients are those of the magnetic state, whose order, uneven filling of the orbitals or slight distortion can give a site a gradient or an asymmetry that the structure's symmetry forbids. Where it makes a site's atoms differ, the largest is given. An NQR line leaves out the hyperfine field of that order, which would split it.", "The remaining notes are on the crystal's structure and ground state.", "r²SCAN puts the magnetic metals Cr, Fe and Co too low in energy beside many of their compounds, so one that has been made can seem unstable, most of all where that element is among its competing phases.", "r²SCAN can give a metal moments that are too large, or that the real one lacks, and can choose the wrong order."], "caution": "Some of these results are doubtful; see the notes after them.", "structure": {"cell": {"a": 5.01, "b": 3.878, "c": 6.751}, "sites": [["Co", "2a", 0, 0, 0], ["Co", "2e", 0.25, 0, 0.3456], ["Zn", "2d", 0, 0.5, 0.5], ["Ge", "2e", 0.25, 0, 0.7062], ["Ge", "2f", 0.25, 0.5, 0.1107]], "relaxed_in": "r²SCAN", "starting_structure": "a calculated one, made by putting other elements into a structure from the Materials Project or the Crystallography Open Database and relaxing it with the learned potential PET-OMat"}, "values": {"sites": {"Co1": {"Vzz_1e21_V_per_m2": -1.45, "asymmetry": 0.61, "Vzz_axis": "along a (towards a neighbouring Co)", "isotope": "59Co", "quadrupole_coupling_size_MHz": 14.8, "highest_NQR_line_MHz": 3.04}, "Co2": {"Vzz_1e21_V_per_m2": -4.56, "asymmetry": 0.13, "Vzz_axis": "along b", "isotope": "59Co", "quadrupole_coupling_size_MHz": 46.3, "highest_NQR_line_MHz": 9.91}, "Zn": {"Vzz_1e21_V_per_m2": 5.15, "asymmetry": 0.22, "isotope": "67Zn", "quadrupole_coupling_size_MHz": 15.2, "highest_NQR_line_MHz": 4.51}, "Ge1": {"Vzz_1e21_V_per_m2": 13.9, "asymmetry": 0.41, "isotope": "73Ge", "quadrupole_coupling_size_MHz": 66.0, "highest_NQR_line_MHz": 10.8}, "Ge2": {"Vzz_1e21_V_per_m2": -13.5, "asymmetry": 0.15, "isotope": "73Ge", "quadrupole_coupling_size_MHz": 63.9, "highest_NQR_line_MHz": 10.6}}}, "ground_state": {"method": "r²SCAN", "program": "dft", "energy_above_hull_meV_per_atom": 67, "magnetic_order": "antiferromagnetic"}, "notes_on_the_results": {"notes": ["At Co1, a coarser mesh of k-points changes the gradient by 11%.", "By Löwdin's projections, Co1's d orbitals hold 8.02 electrons, and dxy + dx²−y² − (dxz + dyz)/2 − dz² is +0.06, with z along the axis of Vzz; Co2's d orbitals hold 8.05 electrons, and dxy + dx²−y² − (dxz + dyz)/2 − dz² is −0.21, with z along the axis of Vzz. These counts move charge from anions to cations, so they compare only between sites with like neighbours, and to about 0.03 electron. A positive imbalance makes Vzz more positive, but uneven p orbitals, which aren't counted, often outweigh it.", "At Zn, Ge1 and Ge2, a coarser mesh of k-points may change the gradient by up to a quarter, or by 0.04 × 10²¹ V/m² where it is small."]}, "run_times": {"this_property": ["r²SCAN single point with electric field gradients, 2 runs (20 atoms, spin-polarised): 86 s (704 k-points) and 89 s (350 k-points) on 16 vCPUs.", "r²SCAN single point (20 atoms, 350 k-points, spin-polarised): 65 s on 16 vCPUs (AMD EPYC).", "Together these used 64 vCPU-minutes."]}}